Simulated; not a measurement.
{"formula": "RbZn(HSeO3)2Cl", "space_group": "P2/c", "property": "point defect", "of": {"defect": "N on O's site", "site": ["O", "4g", 0.2463, 0.4523, 0.1157]}, "method": {"name": "DD-RSH-CAM supercell at one k-point, with the atoms held where r²SCAN left them after a search in PBEsol, and corrected for its size", "program": "VASP 6.6.1, with our DFT code for the band gap and the permittivities, and pydefect 0.10.1 for the correction", "known_error": "Four deep acceptors' levels were 0.4 to 1.2 eV deeper than measured."}, "notes": ["Charges from +1 to −1 were calculated, in a supercell of 104 atoms whose images lie 12.3 Å apart. There, at one mean-value k-point, away from Γ, VASP relaxed twelve defect structures with PBEsol, and then, with r²SCAN, the best at each charge that the defect held. A relaxation stops, often at its first step in the second functional, once it is predicted to gain under 4 meV more in the first or 8 meV in the second, and that gain is counted. One that runs out of steps may have up to 50 meV left. The size correction (after Kumagai and Oba) uses a static permittivity of 4.5 to 8.0 by axis. Of three sites it is on the one that is lowest at a charge of −1, by 0.39 and 0.64 eV in PBEsol. Its other charges were started only there, and on another site its levels may differ.", "Each charge's spin was chosen at a k-point that splits degenerate levels, and in PBEsol unless another came close there, so a higher one may be the true one. Only the nearest neighbours are listed, so longer bonds may be left out.", "The remaining notes are on the crystal's structure and ground state.", "The gap in r²SCAN is typically 20 to 30% too narrow, by our tests."], "caution": "Some of these results are doubtful; see the notes after them.", "structure": {"cell": {"a": 6.426, "b": 6.157, "c": 10.733, "beta": 103.28}, "sites": [["Rb", "2e", 0, 0.1628, 0.25], ["Zn", "2f", 0.5, 0.5605, 0.25], ["H", "4g", 0.0687, 0.341, 0.589], ["Se", "4g", 0.2954, 0.311, 0.9886], ["Cl", "2f", 0.5, 0.9338, 0.25], ["O", "4g", 0.0326, 0.2155, 0.926], ["O", "4g", 0.2463, 0.4523, 0.1157], ["O", "4g", 0.3135, 0.491, 0.3835]], "relaxed_in": "r²SCAN", "starting_structure": "a measured one from the Crystallography Open Database"}, "values": {"host_band_gap_eV": 8.04, "stable_charges": [1, 0, -1], "transition_levels": [{"charges": "+1/0", "above_valence_band_eV": 2.28, "below_conduction_band_eV": 5.77}, {"charges": "0/-1", "above_valence_band_eV": 2.99, "below_conduction_band_eV": 5.05}]}, "ground_state": {"method": "r²SCAN", "program": "our DFT code", "energy_above_hull_meV_per_atom": 0, "magnetic_order": "none"}, "notes_on_the_results": {"notes": ["VASP then ran DD-RSH-CAM on three of the defect's structures and on the perfect cell, with the atoms held. Those are the states that were stable in r²SCAN or might become so, and the hybrid hasn't tested any other charge. The valence-band top is the perfect cell's highest level, moved by r²SCAN's step from its k-point to the true top, and the gap of 8.0 eV is DD-RSH-CAM's by our DFT code. DD-RSH-CAM's share of exact exchange falls from 100% at short range to 36% at long range, which is the inverse of the crystal's electronic permittivity, and is half way between at 0.4 Å.", "As the Fermi level rises through the gap, the defect's charge goes from +1 to 0, then −1. (+1/0) lies 2.28 eV above the valence-band top and 5.77 eV below the conduction-band bottom. (0/−1) lies 2.99 eV above the valence-band top and 5.05 eV below the conduction-band bottom.", "Counting from the valence-band top, the study from r²SCAN's energies, in HSE06's gap of 5.9 eV, has (+1/0) at 0.81 eV; (0/−1) at 1.63 eV. That puts (+1/0) 5.09 eV and (0/−1) 4.27 eV below HSE06's conduction-band bottom.", "At a charge of −1, it has 1 H at 1.06 Å, 1 Se at 1.73 Å and 1 Zn at 1.96 Å, where O had 1 H at 1.69 Å, 1 Se at 1.71 Å and 1 Zn at 2.02 Å. At a charge of 0, with one unpaired electron and 78% of the atoms' spin on one N, it has 1 H at 1.10 Å, 1 Se at 1.83 Å and 1 Zn at 2.01 Å, where O had 1 H at 1.69 Å, 1 Se at 1.71 Å and 1 Zn at 2.02 Å. At a charge of +1, with two unpaired electrons and 77% of the atoms' spin on one N, it has 1 H at 1.80 Å, 1 Se at 1.87 Å and 1 Zn at 2.09 Å, where O had 1 H at 1.69 Å, 1 Se at 1.71 Å and 1 Zn at 2.02 Å.", "At a charge of −1, DD-RSH-CAM leaves a force of 1.8 eV/Å, net of any in the perfect cell, on an atom, so that state might gain up to some tenths of an eV by relaxing.", "In the study in r²SCAN, the last hole at a charge of +1 is bound hardly more deeply, if at all, than one that traps itself in the perfect crystal, which gains 0.80 eV with its self-interaction avoided. So it may belong or pass to the host, and that charge may not be stable. In our tests on nine oxides of Zn, Cd or main-group metals, DD-RSH-CAM's gap was always wider than the measured one, by 0.7 eV on average. So this gap may be too wide, and levels may lie nearer one edge or both than is given."]}, "run_times": {"this_property": ["Our DFT code, r²SCAN DFPT permittivity and Born charges with their ground state (26 atoms, 24 k-points, further k-points of its own for the field's response): 22 s on 16 vCPUs (AMD EPYC).", "Our DFT code, RPA@r²SCAN dielectric matrix at one q-point with its ground state (26 atoms, 2 k-points, 1,724 empty bands, 150 eV screening cutoff): 92 s on 16 vCPUs (Intel Xeon).", "Our DFT code, DD-RSH-CAM single point (26 atoms, 12 k-points): 2.5 min on 16 vCPUs (Intel Xeon).", "Our DFT code, DD-RSH-CAM's screened stand-in single point with band energies (26 atoms, 12 k-points, bands at 1 k-point): 1.8 min on 16 vCPUs (Intel Xeon).", "Our DFT code, r²SCAN single point (26 atoms, 24 k-points): 14 s on 4 vCPUs (Intel Xeon).", "Our DFT code, HSE06 single point with band energies (26 atoms, 12 k-points, bands at 1 k-point): 61 s on 16 vCPUs (Intel Xeon).", "Our DFT code, r²SCAN single point with band energies (26 atoms, 48 k-points, bands at 4 k-points): 13 s on 16 vCPUs (Intel Xeon).", "Our DFT code, r²SCAN DFPT Γ-point phonons, permittivity and Born charges with their ground state (26 atoms, 24 k-points, further k-points of its own for the field's response): 77 s on 16 vCPUs (Intel Xeon).", "pydefect, finite-size charge corrections, 13 runs: 2 to 4 s each on 4 vCPUs, summing to 34 s.", "Its runs, timed or not, include those on the perfect crystal, and the semilocal search for the defect's structures."]}}